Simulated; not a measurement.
{"formula": "La2AuN", "space_group": "Pnma", "property": "optical response and colour of a metal", "method": {"name": "r²SCAN+rVV10", "program": "dft", "known_error": "In our tests on 21 metals, its reflectance near 633 nm missed the measured one by 4 percentage points in the median, but by 19 to 28 in copper, TiN and AuAl₂, and in an earlier test by 38 in VN."}, "notes": ["The spectrum is that of independent particles, without local fields or spin–orbit coupling. The free electrons' damping isn't calculated, but taken as 0.1 eV. The transitions between bands are smeared by 0.1 eV, and their lifetimes, which would smooth peaks and dips, are left out.", "A reflectance is a flat surface's at normal incidence, and the colour is that of its mirror reflection in daylight. They and ε are means over polarisations. The film is free-standing and has that mean ε, and the sunlight is AM1.5G. The sphere is far smaller than the wavelength, and a value for a range is a mean over photon energy. The dip is the lowest clear local minimum from 390 to 750 nm, and its place is only rough.", "r²SCAN+rVV10 puts the filled d bands of Au too high, so any transitions from them begin too low, in a true metal by some tenths of an eV. r²SCAN+rVV10 misplaces the f levels of La, so the transitions from or to them are unreliable.", "The lowest plasmon is taken as the first energy at which ε₁ rises through zero with an ε₂ under 2, or under 5 if that zero is sharp. The strongest peak of energy loss can lie far higher. Over 8 eV ε₁ often grazes zero, so the plasmon can be many eV wide, and another zero could have counted. Its energy hasn't been tested against measurement."], "values": {"unscreened_plasma_energy_of_free_electrons_eV": 1.95, "least_unscreened_plasma_energy_over_polarisations_eV": 1.52, "polarisation_of_plasmon_and_onset": "along b", "lowest_plasmon_eV": 11.35, "interband_onset_eV": null, "reflectance_percent": {"450 nm": 23, "550 nm": 26, "633 nm": 40, "650 nm": 42}, "permittivity_at_633_nm": {"ε1": 0.18, "ε2": 5.8}, "dip_in_reflectance": {"wavelength_nm": 460, "reflectance_percent": 23}, "interband_ε2": {"0.5 eV": 64, "0.75 eV": 40, "1 eV": 22, "1.25 eV": 15, "1.5 eV": 6.9, "2 eV": 5.5, "3 eV": 6.7, "5 eV": 8.8}, "colour_CIELAB": {"L*": 60, "a*": 8, "b*": 6, "C*": 10}, "sunlight_absorbed_by_an_opaque_piece_percent": 53, "daylight_through_a_10_nm_film_percent": 58, "width_of_hyperbolic_range_eV": 0.0, "absorption_of_a_small_sphere_in_water_um2_per_um3": {"400 to 700 nm": 23, "700 to 1350 nm": 11}, "mean_interband_ε2_from_800_to_2500_nm": 27}, "structure": {"cell": {"a": 7.285, "b": 4.039, "c": 13.709}, "sites": [["La", "4c", 0.1051, 0.25, 0.2286], ["La", "4c", 0.2021, 0.25, 0.9669], ["Au", "4c", 0.1106, 0.25, 0.6422], ["N", "4c", 0.4451, 0.25, 0.4108]], "relaxed_in": "r²SCAN+rVV10", "starting_structure": "a calculated one from the Alexandria database"}, "ground_state": {"method": "r²SCAN+rVV10", "program": "dft", "energy_above_hull_meV_per_atom": 75, "magnetic_order": "none"}, "notes_on_the_results": {"notes": ["The free electrons' plasma energy is 1.95 eV (1.5 along a, 2.5 along b and 1.7 along c). The plasmon is given for light polarised along b, where the crystal conducts best. That polarisation's ε₁ first rises through zero at 2.15 eV, but with an ε₂ of 3.3 that is too damped to count as a plasmon. With such a loss a zero counts only if its width is under a fifth of its energy, and this one's width is 0.53 eV. The lowest zero that is sharp, or has little loss, is the plasmon at 11.35 eV.", "Up to 8 eV, the mean ε₂ of the transitions between bands has a local peak of 8.7 at 5.0 eV. For light polarised along b, the ε₂ of the transitions between bands is already over 1 at 0.3 eV, the lowest energy that is looked at, so no onset is given. A clear window, in which it stays under 1 just above the plasmon, is looked for only where the plasmon lies under 5 eV.", "At 633 nm, by axis, ε is 0.25 + 7.7i along a, −3.0 + 3.1i along b and 3.3 + 6.7i along c. Depending on the polarisation, it reflects 37% along a, 53% along b and 29% along c, a contrast of 24 points.", "Between 0.5 and 5 eV, a small sphere of it in water absorbs with its most prominent peak at 1.96 eV, where its cross-section for each volume is 34 μm² per μm³ and ε is −3.0 + 3.1i for the polarisation that absorbs most. By 5 eV that cross-section has risen further, to 44. The sphere's plasmon needs ε₁ near −3.5 and a small ε₂.", "From 6.29 eV to 7.33 eV, ε₁ is negative for one polarisation and positive for another, and that is the widest of several such stretches. But to count as hyperbolic it has to be larger in size than ε₂ in both, and no such range is 0.05 eV wide. Within that stretch it comes nearest at 7.00 eV, where ε is −0.52 + 4.0i along a, 0.64 + 4.1i along b and −0.30 + 4.4i along c."]}, "run_times": {"this_property": ["r²SCAN+rVV10 single point with independent-particle optics (16 atoms, 162 k-points, 302 bands, k·p interpolation between the k-points): 2.3 min on 16 vCPUs (AMD EPYC)."]}}